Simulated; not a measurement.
{"material": "AlN with Zn on 8.33% of the cation sites and Zr on 8.33% of the cation sites, as a (0001) film at -3% biaxial strain", "wanted": "its permittivity, stiffness and piezoelectric constants", "series": ["AlN with 4 X on cation sites and 4 Zr on cation sites, in a cell of 48 formula units, as a film at -3% strain: the element X changes", "AlN with 4 Zn on cation sites and 4 X on cation sites, in a cell of 48 formula units, as a film at -3% strain: the element X changes", "AlN with 4 Zn on cation sites and 4 Zr on cation sites, in a cell of 48 formula units, as a film: the strain changes", "AlN with n Zn on cation sites and n Zr on cation sites, in a cell of 48 formula units, as a film at -3% strain: the number n changes"], "method": "Plane-wave PAW DFT in our DFT code, at 0 K, in a neutral periodic cell of 48 formula units, Al40Zn4Zr4N48, with a smooth cutoff centred at 570 eV (510 in HSE06). Structures were searched with the learned potential PET-MAD, and relaxed on the forces of r²SCAN+rVV10. The cations are in one fixed quasi-random arrangement. The film is a bulk cell with no surfaces, whose plane is held at this strain from the same composition's stress-free wurtzite phase (positive is tensile). Its height is free. Values in r²SCAN, PBEsol and LDA are each relaxed again in that functional, on its own lattice. Gaps are between the last filled and the first empty level on four k-points that include Γ, after a search for lower electronic states, and HSE06's are on the r²SCAN+rVV10 structures. Optical permittivities and Born charges are by perturbation theory, on k-points that our DFT code refines. The ions' harmonic response, the stiffness and the Berry phases are by finite differences on the k-point (¼, ¼, ¼).", "definitions": "Permittivities are relative and at fixed strain, stiffnesses are at fixed field, and piezoelectric constants are the proper ones. All are those of one domain, with no part from moving walls, hopping defects or a change of phase. Axis 3 is c, from a cation to the anion that it bonds along c, and the tensors are averaged about it. d33f = e33/C33 and e31f = e31 − e33·C13/C33 are a clamped film's, kt² = e33²/(e33² + ε₀·ε33·C33), and the sound speed is the longitudinal one at open circuit. Stiffnesses are the slopes of the stress in the strained state, and C13 is that of σ3. The effective polar frequency is that at which one vibration with all the Born charges' strength would give the ions' part of the permittivity. The shifts are means along axis 3, for a field or a strain along it, and linearity is tested only there. Coordinations are Hoppe's effective ones.", "known_errors": ["Mean errors of r²SCAN+rVV10 against measurements at room temperature, with marks that were set beforehand: undoped wurtzites' stiffness, 5% on 15 values (mark 10%); undoped wurtzites' piezoelectric constants, 17% on 6 values (mark 20%); undoped wurtzites' static permittivity, 8% on 5 values (mark 15%); AlScN's stiffness, 5% on 14 values (mark 10%) and 8% on 6 changes with doping (mark 50%); AlScN's piezoelectric constants e, 10% on 11 values (mark 20%) and 22% on 2 changes with doping (mark 50%); AlScN's piezoelectric constants d, 13% on 7 values (mark 30%); d33 in wurtzite alloys other than AlScN, 57% on 4 values (mark 30%), which misses; their gain in d33, 37% on 6 changes with doping (mark 50%); AlN alloys' coupling, 36% on 7 values (mark 30%) and 65% on 2 changes with doping (mark 50%), which misses; AlN alloys' sound speed, 6% on 5 values (mark 7%) and 20% on 3 changes with doping (mark 50%); AlN alloys' static permittivity, 19% on 8 values (mark 20%); wurtzites' optical permittivity, 12% on 11 values (mark 10%) and 37% on 5 changes with doping (mark 50%), which misses.", "For AlN and its alloys alone, the sizes were off by these amounts: static permittivity −35 to +15% (9 values); constants e −13 to +24% (14 values); constants d −22 to +28% (9 values); coupling −4 to +94% (7 values); stiffness −16 to +14% (19 values); optical permittivity −6 to −3% (3 values).", "Most alloys' measured values are films' or resonators', and laboratories differ by up to about half, so that error may not all be the method's. Strained films, GaN's piezoelectric constants and hosts other than AlN, GaN and ZnO weren't checked against measurements.", "Against denser k-meshes, in three alloys, the semilocal permittivities, stiffnesses and e33 moved by 0.2% at most, and the shears' e by under 2%.", "In 8 polar cells VASP, along our DFT code's patterns of shifts, differed on average by 12.6% in the ions' part of ε33, 1.2% in e33 and 0.3% in C33.", "In 12 nitride alloys, the standard deviation between two or three quasi-random arrangements was 0 to 8% in e33, 1 to 12% in d33f and 0 to 5% in ε33."], "phases": {"wurtzite": {"static_permittivity_33": {"r²SCAN+rVV10": 10.85, "r²SCAN": 10.92, "PBEsol": 11.62, "LDA": 11.33}, "static_permittivity_11": {"r²SCAN+rVV10": 8.55, "r²SCAN": 8.55, "PBEsol": 9.12, "LDA": 8.94}, "optical_permittivity_33": {"r²SCAN+rVV10": 5.01, "r²SCAN": 4.99, "PBEsol": 5.49, "LDA": 5.41}, "optical_permittivity_11": {"r²SCAN+rVV10": 4.67, "r²SCAN": 4.65, "PBEsol": 5.1, "LDA": 5.03}, "e33_C_per_m2": {"r²SCAN+rVV10": 1.23, "r²SCAN": 1.18, "PBEsol": 1.31, "LDA": 1.38}, "e31_C_per_m2": {"r²SCAN+rVV10": -0.84, "r²SCAN": -0.83, "PBEsol": -0.86, "LDA": -0.89}, "e15_C_per_m2": {"r²SCAN+rVV10": -0.59, "r²SCAN": -0.56, "PBEsol": -0.6, "LDA": -0.63}, "d33f_pm_per_V": {"r²SCAN+rVV10": 3.07, "r²SCAN": 2.96, "PBEsol": 3.51, "LDA": 3.54}, "e31f_C_per_m2": {"r²SCAN+rVV10": -1.22, "r²SCAN": -1.19, "PBEsol": -1.3, "LDA": -1.36}, "thickness_coupling_kt2_percent": {"r²SCAN+rVV10": 3.8, "r²SCAN": 3.5, "PBEsol": 4.3, "LDA": 4.7}, "C33_GPa": {"r²SCAN+rVV10": 401, "r²SCAN": 399, "PBEsol": 372, "LDA": 391}, "C11_GPa": {"r²SCAN+rVV10": 402, "r²SCAN": 401, "PBEsol": 374, "LDA": 391}, "C12_GPa": {"r²SCAN+rVV10": 182, "r²SCAN": 179, "PBEsol": 175, "LDA": 184}, "C13_GPa": {"r²SCAN+rVV10": 125, "r²SCAN": 122, "PBEsol": 124, "LDA": 131}, "C44_GPa": {"r²SCAN+rVV10": 87, "r²SCAN": 88, "PBEsol": 78, "LDA": 81}, "sound_speed_along_c_km_per_s": {"r²SCAN+rVV10": 10.28, "r²SCAN": 10.26, "PBEsol": 9.97, "LDA": 10.11}, "gap_eV": {"r²SCAN+rVV10": 2.68, "r²SCAN": 2.7, "PBEsol": 2.31, "LDA": 2.29, "HSE06": 3.5}, "lattice_constants_A": {"r²SCAN+rVV10": [3.07, 5.115], "r²SCAN": [3.074, 5.121], "PBEsol": [3.076, 5.125], "LDA": [3.052, 5.085]}, "what_explains_them_in_r²SCAN+rVV10": {"c_over_a": 1.666, "mean_u": 0.3752, "least_and_most_buckling_of_a_column_A": [0.43, 0.71], "volume_per_cation_site_A3": 20.87, "density_g_per_cm3": 3.942, "by_element": {"Al": {"coordination": 4.0, "bond_A": 1.868, "bader_charge_e": 2.5, "born_charge_11_33_e": [2.57, 2.71], "shift_against_N_pm_per_MV_per_cm": 0.21, "shift_against_N_pm_per_percent_of_strain": 0.71}, "Zn": {"coordination": 4.0, "bond_A": 2.002, "bader_charge_e": 1.09, "born_charge_11_33_e": [1.71, 1.97], "shift_against_N_pm_per_MV_per_cm": 0.25, "shift_against_N_pm_per_percent_of_strain": 0.9}, "Zr": {"coordination": 4.0, "bond_A": 2.031, "bader_charge_e": 2.27, "born_charge_11_33_e": [3.9, 4.34], "shift_against_N_pm_per_MV_per_cm": 0.43, "shift_against_N_pm_per_percent_of_strain": 2.19}, "N": {"coordination": 3.9, "bond_A": 1.886, "bader_charge_e": -2.36, "born_charge_11_33_e": [-2.61, -2.78]}}, "mean_stress_in_the_plane_GPa": -14.0, "effective_polar_frequency_11_33_per_cm": [661, 572], "ions'_part_of_the_permittivity_33": {"linear": 5.84, "between fields of ±1 MV/cm": 5.84}, "with_the_ions_clamped": {"e33_C_per_m2": -0.7, "C33_GPa": 497}, "ions'_part_of_e33_C_per_m2": {"linear": 1.93, "between strains of ±0.5%": 1.93}}}}, "changes": {"from": "AlN with Zn on 8.33% of the cation sites and Zr on 8.33% of the cation sites, as a (0001) film at 0% biaxial strain", "the wurtzite phase's static permittivity along c": {"r²SCAN+rVV10": -0.84, "r²SCAN": -0.84, "PBEsol": -0.97, "LDA": -0.9, "methods_agree_on_the_sign": "yes"}, "the wurtzite phase's e33, in C/m²": {"r²SCAN+rVV10": -0.53, "r²SCAN": -0.52, "PBEsol": -0.56, "LDA": -0.57, "methods_agree_on_the_sign": "yes"}, "the wurtzite phase's d33 with its plane clamped, in pm/V": {"r²SCAN+rVV10": -2.39, "r²SCAN": -2.31, "PBEsol": -2.79, "LDA": -2.74, "methods_agree_on_the_sign": "yes"}, "the wurtzite phase's thickness coupling kt², in %": {"r²SCAN+rVV10": -4.7, "r²SCAN": -4.4, "PBEsol": -5.2, "LDA": -5.4, "methods_agree_on_the_sign": "yes"}, "the wurtzite phase's C33, in GPa": {"r²SCAN+rVV10": 78, "r²SCAN": 77, "PBEsol": 76, "LDA": 81, "methods_agree_on_the_sign": "yes"}}, "r²SCAN+rVV10_structure_of_the_wurtzite_phase": {"cell_A": [[9.209, 0.0, 0.0], [0.0, 10.634, 0.0], [0.0, 0.0, 10.23]], "fractional_positions": {"Al": "0.9985 0.0002 0.9964; 0.1657 0.2467 0.9979; 0.0019 0.1613 0.2497; 0.1661 0.4080 0.2490; 0.0001 0.9987 0.5000; 0.1644 0.2436 0.5007; 0.0004 0.1650 0.7489; 0.1633 0.4124 0.7551; 0.0038 0.5024 0.9944; 0.1602 0.7555 0.9934; 0.0012 0.6730 0.2533; 0.1639 0.9261 0.2496; 0.9982 0.5009 0.5095; 0.1627 0.7585 0.5035; 0.0009 0.6679 0.7496; 0.1657 0.9191 0.7491; 0.3334 0.0007 0.9949; 0.5017 0.2464 0.9980; 0.3321 0.1670 0.2480; 0.5010 0.4032 0.2465; 0.5037 0.2417 0.4991; 0.3344 0.1657 0.7487; 0.3323 0.4926 0.9974; 0.5000 0.7557 0.9878; 0.4986 0.9302 0.2524; 0.5005 0.7591 0.5113; 0.4993 0.9204 0.7496; 0.8319 0.2451 0.9913; 0.6664 0.1592 0.2510; 0.6684 0.9979 0.4992; 0.8338 0.2446 0.5070; 0.6647 0.1650 0.7481; 0.8336 0.4154 0.7536; 0.6637 0.4996 0.9897; 0.8361 0.7536 0.9910; 0.8377 0.9229 0.2512; 0.6716 0.4972 0.5144; 0.8369 0.7521 0.5091; 0.6671 0.6685 0.7502; 0.8341 0.9184 0.7491", "Zn": "0.3325 0.0025 0.5028; 0.5021 0.4095 0.7569; 0.3306 0.6719 0.7607; 0.6671 0.9999 0.0003", "Zr": "0.3268 0.6697 0.2309; 0.3364 0.4955 0.5059; 0.8374 0.4123 0.2497; 0.6673 0.6771 0.2545", "N": "0.9993 0.0023 0.1834; 0.1622 0.2470 0.1847; 0.9974 0.1651 0.4356; 0.1511 0.4113 0.4331; 0.9992 0.0019 0.6844; 0.1654 0.2491 0.6864; 0.0005 0.1662 0.9345; 0.1646 0.4132 0.9397; 0.0147 0.5094 0.1829; 0.1493 0.7638 0.1805; 0.9989 0.6642 0.4382; 0.1564 0.9152 0.4298; 0.0004 0.4994 0.6927; 0.1564 0.7562 0.6848; 0.0002 0.6658 0.9348; 0.1650 0.9192 0.9361; 0.3309 0.0027 0.1848; 0.5036 0.2416 0.1859; 0.3326 0.1806 0.4293; 0.5207 0.4100 0.4311; 0.3311 0.0004 0.6972; 0.4997 0.2389 0.6796; 0.3325 0.1684 0.9374; 0.4989 0.4142 0.9520; 0.3338 0.4814 0.1906; 0.5013 0.7697 0.1747; 0.3341 0.6788 0.4375; 0.5096 0.9130 0.4326; 0.3232 0.4966 0.6976; 0.5071 0.7548 0.6907; 0.3295 0.6641 0.9702; 0.4911 0.9157 0.9311; 0.6699 0.9974 0.1980; 0.8339 0.2368 0.1804; 0.6720 0.1648 0.4362; 0.8353 0.4146 0.4509; 0.6690 0.9995 0.6845; 0.8343 0.2499 0.6901; 0.6659 0.1751 0.9298; 0.8359 0.4171 0.9440; 0.6564 0.4990 0.1796; 0.8452 0.7573 0.1806; 0.6673 0.6647 0.4549; 0.8352 0.9132 0.4374; 0.6757 0.5037 0.6934; 0.8349 0.7505 0.6908; 0.6674 0.6677 0.9396; 0.8430 0.9137 0.9308"}}, "run_times": ["one phase's search with PET-MAD, and its r²SCAN+rVV10 relaxations in our DFT code, 2 runs (96 atoms): 121 to 228 s each on 8 vCPUs (AMD EPYC).", "one phase's r²SCAN+rVV10 relaxations in our DFT code as a clamped film, with starts and steps from PET-MAD (96 atoms): 90 s on 8 vCPUs (AMD EPYC).", "r²SCAN+rVV10 relaxations and responses to fields and strains, for 1 phase, in our DFT code (96 atoms): 820 s on 16 vCPUs (Intel Xeon).", "the phases relaxed again in r²SCAN, in our DFT code, with steps from PET-MAD (96 atoms): 84 s on 8 vCPUs (Intel Xeon).", "r²SCAN relaxations and responses to fields and strains, for 1 phase, in our DFT code (96 atoms): 432 s on 16 vCPUs (AMD EPYC).", "the phases relaxed again in PBEsol, in our DFT code, with steps from PET-MAD (96 atoms): 81 s on 8 vCPUs (Intel Xeon).", "PBEsol relaxations and responses to fields and strains, for 1 phase, in our DFT code (96 atoms): 601 s on 16 vCPUs (Intel Xeon).", "the phases relaxed again in LDA, in our DFT code, with steps from PET-MAD (96 atoms): 136 s on 8 vCPUs (Intel Xeon).", "LDA relaxations and responses to fields and strains, for 1 phase, in our DFT code (96 atoms): 317 s on 16 vCPUs (Intel Xeon).", "HSE06 single points in our DFT code, with a search for lower electronic states (96 atoms): 11 s on one H100."]}